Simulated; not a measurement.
{"formula": "CuZn(SeO3)2", "space_group": "P2_1/c", "property": "electric field gradients and quadrupole couplings", "method": {"name": "r²SCAN+U (U = 3 eV on Cu)", "program": "dft", "known_error": "In our tests on 74 crystals, none a known magnet or with a U, 83 quadrupole couplings lay typically 10% from the measured ones, but small ones can be far off, and in four salts with nearly degenerate d orbitals Fe's Mössbauer splittings were mostly 1.6 to 3 times too large."}, "notes": ["The gradients are for atoms at rest. Vzz is the tensor's principal value of largest size. A coupling is the size of eQVzz/h, for the isotope's tabulated quadrupole moment Q (Stone, IAEA, INDC(NDS)-0833, 2021). A site's number counts its element's sites in the structure's order.", "The gradients are those of the magnetic state, whose order, uneven filling of the orbitals or slight distortion can give a site a gradient or an asymmetry that the structure's symmetry forbids. Where it makes a site's atoms differ, the largest is given. An NQR line leaves out the hyperfine field of that order, which would split it.", "The remaining notes are on the crystal's structure and ground state.", "In our tests on ten oxides and oxychlorides of divalent Cu, the gap in r²SCAN with a U missed measured ones by 0.4 eV on average, and was from 1.0 too narrow to 0.4 too wide.", "r²SCAN+U can choose the wrong magnetic order, or give one to a crystal that really has none."], "caution": "The crystal's structure or ground state is in some doubt; see the notes after the results.", "structure": {"cell": {"a": 5.221, "b": 5.94, "c": 9.007, "beta": 123.47}, "sites": [["Cu", "2a", 0, 0, 0], ["Zn", "2d", 0.5, 0, 0.5], ["Se", "4e", 0.2586, 0.0378, 0.7544], ["O", "4e", 0.0658, 0.5734, 0.7406], ["O", "4e", 0.1857, 0.1971, 0.5754], ["O", "4e", 0.4664, 0.7019, 0.5748]], "relaxed_in": "r²SCAN+U (U = 3 eV on Cu)", "starting_structure": "a calculated one from the Alexandria database"}, "values": {"sites": {"Cu": {"Vzz_1e21_V_per_m2": -18.7, "asymmetry": 0.18, "Vzz_axis": "at 88° to its shortest bond (to O)", "isotope": "63Cu", "quadrupole_coupling_size_MHz": 99.7, "highest_NQR_line_MHz": 50.1}, "Zn": {"Vzz_1e21_V_per_m2": -10.5, "asymmetry": 0.55, "isotope": "67Zn", "quadrupole_coupling_size_MHz": 30.9, "highest_NQR_line_MHz": 8.81}, "Se": {"Vzz_1e21_V_per_m2": -37.2, "asymmetry": 0.08}, "O1": {"Vzz_1e21_V_per_m2": 13.5, "asymmetry": 0.76, "isotope": "17O", "quadrupole_coupling_size_MHz": 8.37, "highest_NQR_line_MHz": 2.3}, "O2": {"Vzz_1e21_V_per_m2": 13.2, "asymmetry": 0.63, "isotope": "17O", "quadrupole_coupling_size_MHz": 8.16, "highest_NQR_line_MHz": 2.3}, "O3": {"Vzz_1e21_V_per_m2": 13.6, "asymmetry": 0.44, "isotope": "17O", "quadrupole_coupling_size_MHz": 8.44, "highest_NQR_line_MHz": 2.44}}}, "ground_state": {"method": "r²SCAN+U", "program": "dft", "energy_above_hull_meV_per_atom": 38, "magnetic_order": "ferromagnetic", "kind_of_order_is_decided_in_this_method": false}, "notes_on_the_results": {"notes": ["By Löwdin's projections, Cu's d orbitals hold 9.26 electrons, and dxy + dx²−y² − (dxz + dyz)/2 − dz² is −0.67, with z along the axis of Vzz. These counts move charge from anions to cations, so they compare only between sites with like neighbours, and to about 0.03 electron. A positive imbalance makes Vzz more positive, but uneven p orbitals, which aren't counted, often outweigh it.", "The remaining notes are on the crystal's structure and ground state.", "The magnetic order is undecided, since the lowest states are too close to rank with confidence.", "The gap depends on the order: in r²SCAN+U and on the same k-points, another state, with opposed spins and no net moment, has a gap that is 0.07 eV wider.", "The electrons with a U may settle in several states, and this is the lowest that a search found in this cell."]}, "run_times": {"this_property": ["r²SCAN+U single point with electric field gradients (20 atoms, 160 k-points, spin-polarised): 38 s on 16 vCPUs (AMD EPYC).", "r²SCAN+U single point (20 atoms, 160 k-points, spin-polarised): 40 s on 16 vCPUs (AMD EPYC).", "Together these used 21 vCPU-minutes."]}}